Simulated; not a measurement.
{"series": "dissociative adsorption, as the reaction changes (crystal: Ge; face: (001)-2×1; cover of the other sites: none; strain: strained by +1.5% in its plane; at whichever two nearby dimer atoms give the lowest path (bare Ge and bare Ge))", "what_changes": "the reaction", "about": "These values are gathered from the members' own records, and the series may have further members that aren't given here. A pair of members is compared in the methods that have both. The methods disagree on it if two put it in opposite orders, each by more than any stated margin, and it's otherwise too close to tell if one is within that margin. Signs are counted likewise. A percentage is null where the mean size is within the margin. Agreement between methods doesn't show that they're right.", "quantities": [{"quantity": "the barrier from the lowest earlier minimum on the surface to the saddle, in eV", "methods_and_checks": ["Plane-wave PAW DFT on slabs in the DFT code, with no zero-point terms. A learned potential proposed the structures, r²SCAN+rVV10 converged them, and any other method is a single point on those. This sort of step missed our check against measurements. Against 3 measured activation energies of hydrides' and HCl's sticking on Si(001) and Ge(001), with zero-point terms added and the lowest of our mechanisms for each, r²SCAN+rVV10 was off by 0.33 eV on average (98% of their mean size), and too low in each. On the same structures the error was 0.26 eV (77%) in HSE06-D3(BJ), 0.21 eV (62%) in rev-vdW-DF2, 0.19 eV (57%) in RPBE. An apparent activation energy of sticking is only a rough measure of the saddle's energy from the gas. RPBE has no dispersion term, so can put a state that dispersion binds, as it does a large adsorbed molecule, far too high. The methods' agreement is therefore also counted without it."], "members": [{"member": "Ge₂H₆(g) → GeH₃* + GeH₃*", "note": "Its value was withheld."}, {"member": "SiHCl₃(g) → SiHCl₂* + Cl*", "r²SCAN+rVV10": 0.06, "HSE06-D3(BJ)": 0.06, "rev-vdW-DF2": 0.1, "RPBE": 0.22}, {"member": "SiH₂Cl₂(g) → SiH₂Cl* + Cl*", "r²SCAN+rVV10": 0.01, "HSE06-D3(BJ)": 0.02, "rev-vdW-DF2": 0.04, "RPBE": 0.06}, {"member": "Si₂H₆(g) → SiH₃* + SiH₃*", "note": "Its value was withheld."}], "agreement": {"margin": 0.03, "all methods but RPBE": {"on_each_member's_sign": {"agree": 1, "disagree": 0, "too_close_to_tell": 1}, "on_each_pair's_order": {"agree": 1, "disagree": 0}}, "all methods": {"on_each_member's_sign": {"agree": 1, "disagree": 0, "too_close_to_tell": 1}, "on_each_pair's_order": {"agree": 1, "disagree": 0}}, "HSE06-D3(BJ) against r²SCAN+rVV10": {"on_each_member's_sign": {"agree": 1, "disagree": 0, "too_close_to_tell": 1}, "on_each_pair's_order": {"agree": 1, "disagree": 0}, "mean_difference": 0.005, "mean_absolute_difference_as_percent_of_the_mean_size": 14.3, "mean_absolute_difference_in_changes_between_members_as_percent_of_their_mean_size": 20.0}, "rev-vdW-DF2 against r²SCAN+rVV10": {"on_each_member's_sign": {"agree": 1, "disagree": 0, "too_close_to_tell": 1}, "on_each_pair's_order": {"agree": 1, "disagree": 0}, "mean_difference": 0.035, "mean_absolute_difference_as_percent_of_the_mean_size": 100.0, "mean_absolute_difference_in_changes_between_members_as_percent_of_their_mean_size": 20.0}, "RPBE against r²SCAN+rVV10": {"on_each_member's_sign": {"agree": 1, "disagree": 0, "too_close_to_tell": 1}, "on_each_pair's_order": {"agree": 1, "disagree": 0}, "mean_difference": 0.105, "mean_absolute_difference_as_percent_of_the_mean_size": 300.0, "mean_absolute_difference_in_changes_between_members_as_percent_of_their_mean_size": 220.0}}}, {"quantity": "the largest rise on the whole way from the reactants to the products, any desorption included, in eV", "methods_and_checks": ["Plane-wave PAW DFT on slabs in the DFT code, with no zero-point terms. A learned potential proposed the structures, r²SCAN+rVV10 converged them, and any other method is a single point on those. This sort of step missed our check against measurements. Against 3 measured activation energies of hydrides' and HCl's sticking on Si(001) and Ge(001), with zero-point terms added and the lowest of our mechanisms for each, r²SCAN+rVV10 was off by 0.33 eV on average (98% of their mean size), and too low in each. On the same structures the error was 0.26 eV (77%) in HSE06-D3(BJ), 0.21 eV (62%) in rev-vdW-DF2, 0.19 eV (57%) in RPBE. An apparent activation energy of sticking is only a rough measure of the saddle's energy from the gas. RPBE has no dispersion term, so can put a state that dispersion binds, as it does a large adsorbed molecule, far too high. The methods' agreement is therefore also counted without it."], "members": [{"member": "Ge₂H₆(g) → GeH₃* + GeH₃*", "note": "Its value was withheld."}, {"member": "SiHCl₃(g) → SiHCl₂* + Cl*", "r²SCAN+rVV10": 0.06, "HSE06-D3(BJ)": 0.06, "rev-vdW-DF2": 0.1, "RPBE": 0.58}, {"member": "SiH₂Cl₂(g) → SiH₂Cl* + Cl*", "r²SCAN+rVV10": 0.01, "HSE06-D3(BJ)": 0.02, "rev-vdW-DF2": 0.04, "RPBE": 0.42}, {"member": "Si₂H₆(g) → SiH₃* + SiH₃*", "note": "Its value was withheld."}], "agreement": {"margin": 0.03, "all methods but RPBE": {"on_each_member's_sign": {"agree": 1, "disagree": 0, "too_close_to_tell": 1}, "on_each_pair's_order": {"agree": 1, "disagree": 0}}, "all methods": {"on_each_member's_sign": {"agree": 1, "disagree": 0, "too_close_to_tell": 1}, "on_each_pair's_order": {"agree": 1, "disagree": 0}}, "HSE06-D3(BJ) against r²SCAN+rVV10": {"on_each_member's_sign": {"agree": 1, "disagree": 0, "too_close_to_tell": 1}, "on_each_pair's_order": {"agree": 1, "disagree": 0}, "mean_difference": 0.005, "mean_absolute_difference_as_percent_of_the_mean_size": 14.3, "mean_absolute_difference_in_changes_between_members_as_percent_of_their_mean_size": 20.0}, "rev-vdW-DF2 against r²SCAN+rVV10": {"on_each_member's_sign": {"agree": 1, "disagree": 0, "too_close_to_tell": 1}, "on_each_pair's_order": {"agree": 1, "disagree": 0}, "mean_difference": 0.035, "mean_absolute_difference_as_percent_of_the_mean_size": 100.0, "mean_absolute_difference_in_changes_between_members_as_percent_of_their_mean_size": 20.0}, "RPBE against r²SCAN+rVV10": {"on_each_member's_sign": {"agree": 1, "disagree": 0, "too_close_to_tell": 1}, "on_each_pair's_order": {"agree": 1, "disagree": 0}, "mean_difference": 0.465, "mean_absolute_difference_as_percent_of_the_mean_size": 1328.6, "mean_absolute_difference_in_changes_between_members_as_percent_of_their_mean_size": 220.0}}}, {"quantity": "the saddle's energy from the gas, in eV", "methods_and_checks": ["Plane-wave PAW DFT on slabs in the DFT code, with no zero-point terms. A learned potential proposed the structures, r²SCAN+rVV10 converged them, and any other method is a single point on those. This sort of step missed our check against measurements. Against 3 measured activation energies of hydrides' and HCl's sticking on Si(001) and Ge(001), with zero-point terms added and the lowest of our mechanisms for each, r²SCAN+rVV10 was off by 0.33 eV on average (98% of their mean size), and too low in each. On the same structures the error was 0.26 eV (77%) in HSE06-D3(BJ), 0.21 eV (62%) in rev-vdW-DF2, 0.19 eV (57%) in RPBE. An apparent activation energy of sticking is only a rough measure of the saddle's energy from the gas. RPBE has no dispersion term, so can put a state that dispersion binds, as it does a large adsorbed molecule, far too high. The methods' agreement is therefore also counted without it."], "members": [{"member": "Ge₂H₆(g) → GeH₃* + GeH₃*", "note": "Its value was withheld."}, {"member": "SiHCl₃(g) → SiHCl₂* + Cl*", "r²SCAN+rVV10": -0.43, "HSE06-D3(BJ)": -0.62, "rev-vdW-DF2": -0.32, "RPBE": 0.58}, {"member": "SiH₂Cl₂(g) → SiH₂Cl* + Cl*", "r²SCAN+rVV10": -0.54, "HSE06-D3(BJ)": -0.7, "rev-vdW-DF2": -0.42, "RPBE": 0.42}, {"member": "Si₂H₆(g) → SiH₃* + SiH₃*", "note": "Its value was withheld."}], "agreement": {"margin": 0.03, "all methods but RPBE": {"on_each_member's_sign": {"agree": 2, "disagree": 0}, "on_each_pair's_order": {"agree": 1, "disagree": 0}}, "all methods": {"on_each_member's_sign": {"agree": 0, "disagree": 2}, "on_each_pair's_order": {"agree": 1, "disagree": 0}}, "HSE06-D3(BJ) against r²SCAN+rVV10": {"on_each_member's_sign": {"agree": 2, "disagree": 0}, "on_each_pair's_order": {"agree": 1, "disagree": 0}, "mean_difference": -0.175, "mean_absolute_difference_as_percent_of_the_mean_size": 36.1, "mean_absolute_difference_in_changes_between_members_as_percent_of_their_mean_size": 27.3}, "rev-vdW-DF2 against r²SCAN+rVV10": {"on_each_member's_sign": {"agree": 2, "disagree": 0}, "on_each_pair's_order": {"agree": 1, "disagree": 0}, "mean_difference": 0.115, "mean_absolute_difference_as_percent_of_the_mean_size": 23.7, "mean_absolute_difference_in_changes_between_members_as_percent_of_their_mean_size": 9.1}, "RPBE against r²SCAN+rVV10": {"on_each_member's_sign": {"agree": 0, "disagree": 2}, "on_each_pair's_order": {"agree": 1, "disagree": 0}, "mean_difference": 0.985, "mean_absolute_difference_as_percent_of_the_mean_size": 203.1, "mean_absolute_difference_in_changes_between_members_as_percent_of_their_mean_size": 45.5}}}, {"quantity": "the adsorption energy, in eV", "methods_and_checks": ["Plane-wave PAW DFT on slabs in the DFT code, with no zero-point terms. A learned potential proposed the structures, r²SCAN+rVV10 converged them, and any other method is a single point on those. This sort of step missed our check against measurements. Against 3 measured activation energies of hydrides' and HCl's sticking on Si(001) and Ge(001), with zero-point terms added and the lowest of our mechanisms for each, r²SCAN+rVV10 was off by 0.33 eV on average (98% of their mean size), and too low in each. On the same structures the error was 0.26 eV (77%) in HSE06-D3(BJ), 0.21 eV (62%) in rev-vdW-DF2, 0.19 eV (57%) in RPBE. An apparent activation energy of sticking is only a rough measure of the saddle's energy from the gas. RPBE has no dispersion term, so can put a state that dispersion binds, as it does a large adsorbed molecule, far too high. The methods' agreement is therefore also counted without it."], "members": [{"member": "Ge₂H₆(g) → GeH₃* + GeH₃*", "note": "Its own record lists a doubt.", "r²SCAN+rVV10": -0.62, "HSE06-D3(BJ)": -0.79, "rev-vdW-DF2": -0.51, "RPBE": 0.2}, {"member": "SiHCl₃(g) → SiHCl₂* + Cl*", "r²SCAN+rVV10": -0.49, "HSE06-D3(BJ)": -0.68, "rev-vdW-DF2": -0.42, "RPBE": 0.35}, {"member": "SiH₂Cl₂(g) → SiH₂Cl* + Cl*", "r²SCAN+rVV10": -0.55, "HSE06-D3(BJ)": -0.72, "rev-vdW-DF2": -0.45, "RPBE": 0.37}, {"member": "Si₂H₆(g) → SiH₃* + SiH₃*", "note": "Its own record lists a doubt.", "r²SCAN+rVV10": -0.55, "HSE06-D3(BJ)": -0.75, "rev-vdW-DF2": -0.44, "RPBE": 0.37}], "agreement": {"margin": 0.03, "all methods but RPBE": {"on_each_member's_sign": {"agree": 4, "disagree": 0}, "on_each_pair's_order": {"agree": 3, "disagree": 0, "too_close_to_tell": 3}}, "all methods": {"on_each_member's_sign": {"agree": 0, "disagree": 4}, "on_each_pair's_order": {"agree": 3, "disagree": 0, "too_close_to_tell": 3}}, "HSE06-D3(BJ) against r²SCAN+rVV10": {"on_each_member's_sign": {"agree": 4, "disagree": 0}, "on_each_pair's_order": {"agree": 5, "disagree": 0, "too_close_to_tell": 1}, "mean_difference": -0.182, "mean_absolute_difference_as_percent_of_the_mean_size": 33.0, "mean_absolute_difference_in_changes_between_members_as_percent_of_their_mean_size": 28.2}, "rev-vdW-DF2 against r²SCAN+rVV10": {"on_each_member's_sign": {"agree": 4, "disagree": 0}, "on_each_pair's_order": {"agree": 3, "disagree": 0, "too_close_to_tell": 3}, "mean_difference": 0.0975, "mean_absolute_difference_as_percent_of_the_mean_size": 17.6, "mean_absolute_difference_in_changes_between_members_as_percent_of_their_mean_size": 33.3}, "RPBE against r²SCAN+rVV10": {"on_each_member's_sign": {"agree": 0, "disagree": 4}, "on_each_pair's_order": {"agree": 3, "disagree": 0, "too_close_to_tell": 3}, "mean_difference": 0.875, "mean_absolute_difference_as_percent_of_the_mean_size": 158.4, "mean_absolute_difference_in_changes_between_members_as_percent_of_their_mean_size": 97.4}}}, {"quantity": "the reaction energy, in eV", "methods_and_checks": ["Plane-wave PAW DFT on slabs in the DFT code, with no zero-point terms. A learned potential proposed the structures, r²SCAN+rVV10 converged them, and any other method is a single point on those. This sort of step missed our check against measurements. Against 3 measured activation energies of hydrides' and HCl's sticking on Si(001) and Ge(001), with zero-point terms added and the lowest of our mechanisms for each, r²SCAN+rVV10 was off by 0.33 eV on average (98% of their mean size), and too low in each. On the same structures the error was 0.26 eV (77%) in HSE06-D3(BJ), 0.21 eV (62%) in rev-vdW-DF2, 0.19 eV (57%) in RPBE. An apparent activation energy of sticking is only a rough measure of the saddle's energy from the gas. RPBE has no dispersion term, so can put a state that dispersion binds, as it does a large adsorbed molecule, far too high. The methods' agreement is therefore also counted without it."], "members": [{"member": "Ge₂H₆(g) → GeH₃* + GeH₃*", "note": "Its own record lists a doubt.", "r²SCAN+rVV10": -1.98, "HSE06-D3(BJ)": -2.14, "rev-vdW-DF2": -1.62, "RPBE": -1.07}, {"member": "SiHCl₃(g) → SiHCl₂* + Cl*", "r²SCAN+rVV10": -1.64, "HSE06-D3(BJ)": -1.84, "rev-vdW-DF2": -1.37, "RPBE": -0.68}, {"member": "SiH₂Cl₂(g) → SiH₂Cl* + Cl*", "r²SCAN+rVV10": -1.56, "HSE06-D3(BJ)": -1.71, "rev-vdW-DF2": -1.27, "RPBE": -0.69}, {"member": "Si₂H₆(g) → SiH₃* + SiH₃*", "note": "Its own record lists a doubt.", "r²SCAN+rVV10": -1.98, "HSE06-D3(BJ)": -2.12, "rev-vdW-DF2": -1.61, "RPBE": -1.06}], "agreement": {"margin": 0.03, "all methods but RPBE": {"on_each_member's_sign": {"agree": 4, "disagree": 0}, "on_each_pair's_order": {"agree": 5, "disagree": 0, "too_close_to_tell": 1}}, "all methods": {"on_each_member's_sign": {"agree": 4, "disagree": 0}, "on_each_pair's_order": {"agree": 4, "disagree": 0, "too_close_to_tell": 2}}, "HSE06-D3(BJ) against r²SCAN+rVV10": {"on_each_member's_sign": {"agree": 4, "disagree": 0}, "on_each_pair's_order": {"agree": 5, "disagree": 0, "too_close_to_tell": 1}, "mean_difference": -0.163, "mean_absolute_difference_as_percent_of_the_mean_size": 9.1, "mean_absolute_difference_in_changes_between_members_as_percent_of_their_mean_size": 11.9}, "rev-vdW-DF2 against r²SCAN+rVV10": {"on_each_member's_sign": {"agree": 4, "disagree": 0}, "on_each_pair's_order": {"agree": 5, "disagree": 0, "too_close_to_tell": 1}, "mean_difference": 0.322, "mean_absolute_difference_as_percent_of_the_mean_size": 18.0, "mean_absolute_difference_in_changes_between_members_as_percent_of_their_mean_size": 23.1}, "RPBE against r²SCAN+rVV10": {"on_each_member's_sign": {"agree": 4, "disagree": 0}, "on_each_pair's_order": {"agree": 4, "disagree": 0, "too_close_to_tell": 2}, "mean_difference": 0.915, "mean_absolute_difference_as_percent_of_the_mean_size": 51.1, "mean_absolute_difference_in_changes_between_members_as_percent_of_their_mean_size": 17.5}}}]}